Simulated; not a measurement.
{"formula": "Ce6Mg23Sn", "space_group": "Fm-3m", "property": "plasma frequency and Fermi velocity", "method": {"name": "r²SCAN", "program": "The DFT code and BoltzTraP2 26.3.1", "known_error": "In our tests on 28 metals, its plasma frequencies missed the measured ones by 13% in the median and were mostly too high, most of all in the magnets Fe and FeSn, at 1.7 and 2.6 times the measured."}, "notes": ["BoltzTraP2 interpolated the bands from 2471 irreducible k-points. The sums over the Fermi surface are at 300 K, without spin–orbit coupling. The plasma frequency is Drude's, unscreened. All electrons are taken to have one mean free path λ, which isn't calculated. Correlations that make electrons heavier are left out.", "These are the figures of the magnetic order that is given, and can change much with that order.", "Where Ce's 4f states lie at the Fermi level, their correlation can make the real velocity and plasma frequency far lower.", "The remaining notes are on the crystal's structure and ground state.", "r²SCAN leaves the 4f electron of trivalent Ce at the Fermi level, which can make an insulator a metal. A partly filled 4f shell has several states in r²SCAN, and a calculation can end in one that is up to 0.1 eV per atom above the lowest.", "r²SCAN can give a metal moments that are too large, or that the real one lacks, and can choose the wrong order."], "caution": "The crystal's structure or ground state is in some doubt; see the notes after the results.", "values": {"plasma_frequency_eV": 1.85, "rms_fermi_velocity_1e5_m_per_s": 2.14, "resistivity_times_mean_free_path_1e-16_ohm_m2": 34.3, "spin_polarisation_of_current_percent": 4}, "structure": {"cell": {"a": 14.632}, "sites": [["Ce", "24e", 0.2837, 0, 0], ["Mg", "4a", 0, 0, 0], ["Mg", "24d", 0, 0.25, 0.25], ["Mg", "32f", 0.1234, 0.1234, 0.1234], ["Mg", "32f", 0.33, 0.33, 0.33], ["Sn", "4b", 0.5, 0.5, 0.5]], "relaxed_in": "r²SCAN", "starting_structure": "a measured one from the Crystallography Open Database"}, "ground_state": {"method": "r²SCAN", "program": "dft", "energy_above_hull_meV_per_atom": 0, "magnetic_order": "ferrimagnetic", "kind_of_order_is_decided_in_this_method": false}, "notes_on_the_results": {"notes": ["The mean plasma frequency is 1.34 eV for the majority spin and 1.28 eV for the minority spin, which add in squares. In these sums the two spins have 0.39 and 0.36 states per eV and atom, with root-mean-square velocities of 2.15 and 2.13 × 10⁵ m/s. With one relaxation time, the current's spin polarisation is 4%, in favour of the majority spin.", "The remaining notes are on the crystal's structure and ground state.", "The magnetic order is undecided, since the lowest states are too close to rank with confidence.", "A further run with spin–orbit coupling ended with markedly other moments than the ground state's, which may or may not be the coupling's doing."]}, "run_times": {"this_property": ["r²SCAN single point with band energies, 17 runs (30 atoms, 128 k-points, spin-polarised): from 9.9 min (bands at 27 k-points) to 32 min (bands at 412 k-points) on 16 vCPUs (AMD EPYC), summing to 6.4 h.", "BoltzTraP2, band interpolation and Boltzmann transport, 6 runs (30 atoms): from 5 s (30 bands, 27 irreducible k-points) to 54 s (33 bands, 2,471 irreducible k-points) on 4 vCPUs (AMD EPYC), summing to 91 s.", "Together these used 102 vCPU-hours."]}}